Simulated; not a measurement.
{"property": "core-level binding energies and their shifts (XPS)", "surface": "α-cristobalite SiO₂(101) with 4.9 single silanols per nm²", "species": "What this step leaves on the surface.", "step": "Neutral ligand's displacement, on α-cristobalite SiO₂(101) with 4.9 single silanols per nm²: a surface O displaces CO from W(CO)₆", "equation": "W(CO)₆ → W(CO)₅* + CO", "notation": "A star marks what is bound to the surface. CO is carbonyl.", "molecules": ["W(CO)₆, hexacarbonyltungsten", "CO, carbon monoxide"], "structure_from": "r²SCAN+rVV10 in our DFT code relaxed it, after a search with a learned potential. In that functional the step's energy is +0.63 eV, where a negative one is downhill. That doesn't show that the step occurs, and the product may have lower forms.", "series": ["Core levels after a step on several surfaces: a surface X displaces CO from W(CO)₆, changing the surface", "Core levels after a step on α-cristobalite SiO₂(101) with 4.9 single silanols per nm²: a surface O displaces CO from M(CO)₆, changing the central atom M"], "slab": "The slab was cut from the bulk crystal, with two sheets of tetrahedra. Its lowest layers are held at the bulk's places, and their cut bonds are capped with H. Its top was annealed with the learned potential PET-MAD-S 1.6, and r²SCAN+rVV10 then chose among several forms. Here its cell has 69 O, 32 Si, 16 H, W and 5 C in all, on 1.63 nm², which makes 0.61 of the added species per nm².", "definition": "A binding energy is the energy that takes one electron out of that atom's core shell, with the other electrons relaxed and the nuclei held, as in the main line of an X-ray photoelectron spectrum (XPS). It counts from the clean face's vacuum level, with the substrate's own lines held where they are on the clean face, as spectra are aligned in practice. A measured spectrum counts from the sample's Fermi level, and so lies several eV lower, so it's the distances between the lines here, the substrate's included, that compare with one. A shift is this line less the other, so that a positive one is a higher binding energy. Its initial-state part is the change in the depth of the shell's Kohn–Sham level without a hole, and its final-state part is the rest, which is negative where the hole is better screened. Satellites, multiplets and vibrations are left out.", "method": "Plane-wave PAW DFT in VASP 6.6.1, in r²SCAN, HSE06 and PBEsol, all on that one structure, with a cutoff of 450 eV, real-space projectors, Gaussian smearing of 0.05 eV, the Γ point, and the Coulomb kernel cut off across the vacuum. The PAW files are O, Si_GW, H, W_sv_GW and C. Each energy is the difference of two self-consistent total energies, with and without the hole (ΔSCF). The hole is spherical and has no spin, and the rest of the core is frozen. The runs have no spin. The electron leaves the slab. Our own classical correction turns the thin slab, with a hole in every cell, into a thick solid with one hole. It treats the hole as a charge in a layered dielectric (after Komsa and Pasquarello, Phys. Rev. Lett. 110, 095505, 2013), whose permittivity is the slab's own answer to a field in r²SCAN. With a hole the bands' fillings are held, with few or no empty bands, so VASP's warnings of too few bands and of their order are expected. The energy is minimised until a step gains under 3 meV, or for at most 16 steps (twice, if those still gain over 30), in PBEsol from the ground state's orbitals, and then in each other functional from the last one's. That aims at the state which grows out of the ground state, though where the hole pulls an empty level down, electrons can drift into it. Charges are Bader's, from critic2, and count the hole's own. They're only a rough guide to a shift, since a hole makes its atom's basin swell, and the border between two atoms of one element moves easily. So a species' gain of Bader electrons overstates what the hole draws from the slab, most of all where its atom is bonded to the surface. A bond here is a distance within about 0.4 Å of the sum of two covalent radii.", "scale": "The calculation gives only differences, so each functional is made to match one measured line of each element, which no shift depends on: W 4f7/2 at 31.4 eV from the Fermi level in tungsten (as given by the X-Ray Data Booklet), with HSE06 made to match r²SCAN on a smaller cell of it; O 1s at 539.9 eV in H2O gas (as given by Ozaki et al., 2016); C 1s at 290.84 eV in CH4 gas (as given by Wang and Chong, 2025); Si 2p3/2 at 107.1 eV in SiH4 gas (our estimate from the 107.3 eV that Ozaki et al., 2016 give for Si 2p, which we take for the doublet's centre).", "known_errors": "Our lab check was on OH, water and small molecules on oxides, half of them on TiO₂. r²SCAN missed 14 measured shifts between two lines of one element in one sample by 0.30 eV on average, or 11% of their mean size (HSE06 by 0.31 eV and PBEsol by 0.29 eV), and by 1.1 at most, and had the right sign in 14 of the 14 of 0.2 eV or more. It missed 4 distances between lines of unlike elements by 0.34 eV on average, or 0.16% (HSE06 by 0.26 eV and PBEsol by 0.53 eV), and by 0.5 at most. That met our own marks. It had no case like this one, with such a species on this sort of substrate, so these values' errors may be larger. A transition metal's own line in a compound is less sure: r²SCAN missed 6 measured shifts of Ti, Cr, Fe and Co between gases by 0.45 eV on average, or 18% (HSE06 by 0.30 eV). The scale of W is set in a metallic crystal, and carries over to other materials less well. On such scales r²SCAN's binding energies of gases were off from measurements by -0.1 to +0.1 eV for Sn, -1.2 to -0.3 eV for Ti, -1.1 to -0.3 eV for Cr, +0.3 to +0.4 eV for Fe and +0.2 to +0.9 eV for Co (at most 0.3%), and no other element was tested. A distance between such a line and another element's has that error too, and shifts between like compounds should be surer. On the molecules by which we chose the PAW files, r²SCAN's shifts differed on average from those of all-electron PySCF, whose whole core relaxes, by 0.07 eV for W (1%; 4 molecules; 0.03 eV in the final-state part alone), 0.03 eV for O (2%; 8 molecules; 0.05 eV in the final-state part alone), 0.05 eV for C (1%; 10 molecules; 0.03 eV in the final-state part alone) and 0.18 eV for Si (7%; 6 molecules; 0.11 eV in the final-state part alone). In tests on a few insulators and semiconductors, a line moved by 0.03 eV on average and 0.16 at most with the holes twice as far apart, at the same coverage (21 holes, in PBEsol); by 0.03 eV on average and 0.10 at most with a thicker slab (9 holes, in PBEsol); by 0.01 eV on average and 0.08 at most with a finer k-mesh (15 holes, in PBEsol); by 0.03 eV on average and 0.13 at most with a cutoff of 600 eV and exact projectors (9 holes, in r²SCAN). Between our thin slabs of one compound, the distance of the substrate's own lines from each other varies by up to about 0.4 eV (0.7 in SrTiO₃). No shift of a surface species from a free molecule was checked against measurements, and such a one also has the error of the face's vacuum level. The lines are for this coverage, and include the field of the species in the other cells. In three PBEsol tests outside metals, a quarter of the coverage moved a line by 0.14 to 0.37 eV, or 14 to 27% of the species' change to the vacuum level. A line also depends on its structure: bonds 0.02 Å shorter moved one molecule's Hf 4f by 0.22 eV.", "substrate": {"about": "Its own lines are of a hole on one atom near the clean slab's middle, which is only 4 Å under its outermost atoms, moved by their initial-state shifts to the mean of that element's atoms there.", "binding_energy_eV": {"Si 2p3/2": {"r²SCAN": 108.64, "HSE06": 108.69, "PBEsol": 108.4}, "O 1s": {"r²SCAN": 537.97, "HSE06": 537.95, "PBEsol": 537.94}}, "electronic_permittivity_in_the_slab's_middle_in_r²SCAN": 2.2, "change_of_the_vacuum_level_from_the_clean_face's_in_r²SCAN_eV": 0.31}, "lines": [{"line": "W 4f7/2", "atom": "W1", "which_is": "W in C5O5W, bonded to 5 C, and to O of the surface", "atoms_like_it_with_itself": 1, "bond_lengths_ang": {"C": [1.96, 2.02, 2.02, 2.05, 2.05], "surface O": [2.31]}, "height_over_the_clean_face's_outermost_heavy_atom_ang": 2.1, "binding_energy_eV": {"r²SCAN": 37.14, "HSE06": 36.89, "PBEsol": 37.09}, "in_r²SCAN": {"bader_charge_without_and_with_the_hole_e": [1.59, 1.36], "species'_gain_of_bader_electrons_with_the_hole": 0.09, "correction_for_the_hole's_images_already_included_eV": 2.31}}, {"line": "O 1s", "atom": "O2", "which_is": "O in C5O5W, bonded to C", "atoms_like_it_with_itself": 1, "bond_lengths_ang": {"C": [1.15]}, "height_over_the_clean_face's_outermost_heavy_atom_ang": 4.8, "binding_energy_eV": {"r²SCAN": 537.92, "HSE06": 537.86, "PBEsol": 537.96}, "shifts": [{"from": "the substrate's own line", "eV": {"r²SCAN": -0.05, "HSE06": -0.09, "PBEsol": 0.01}, "initial-state_part_in_r²SCAN_eV": 0.7, "final-state_part_in_r²SCAN_eV": -0.75}], "in_r²SCAN": {"bader_charge_without_and_with_the_hole_e": [-1.16, -0.68], "species'_gain_of_bader_electrons_with_the_hole": 0.07, "correction_for_the_hole's_images_already_included_eV": 2.36}}, {"line": "O 1s", "atom": "O3", "which_is": "O in C5O5W, bonded to C", "atoms_like_it_with_itself": 4, "bond_lengths_ang": {"C": [1.15]}, "height_over_the_clean_face's_outermost_heavy_atom_ang": 3.6, "binding_energy_eV": {"r²SCAN": 538.78, "HSE06": 538.8, "PBEsol": 538.76}, "shifts": [{"from": "the substrate's own line", "eV": {"r²SCAN": 0.81, "HSE06": 0.85, "PBEsol": 0.82}, "initial-state_part_in_r²SCAN_eV": 1.62, "final-state_part_in_r²SCAN_eV": -0.81}], "in_r²SCAN": {"bader_charge_without_and_with_the_hole_e": [-1.14, -0.68], "species'_gain_of_bader_electrons_with_the_hole": 0.06, "range_of_the_like_atoms'_initial-state_shifts_from_this_one_eV": [-0.02, 0.06], "correction_for_the_hole's_images_already_included_eV": 2.32}}, {"line": "C 1s", "atom": "C4", "which_is": "C in C5O5W, bonded to O and W", "atoms_like_it_with_itself": 1, "bond_lengths_ang": {"O": [1.15], "W": [1.96]}, "height_over_the_clean_face's_outermost_heavy_atom_ang": 3.8, "binding_energy_eV": {"r²SCAN": 291.77, "HSE06": 292.07, "PBEsol": 291.77}, "in_r²SCAN": {"bader_charge_without_and_with_the_hole_e": [0.8, 0.23], "species'_gain_of_bader_electrons_with_the_hole": 0.08, "correction_for_the_hole's_images_already_included_eV": 2.32}}, {"line": "C 1s", "atom": "C5", "which_is": "C in C5O5W, bonded to O and W", "atoms_like_it_with_itself": 4, "bond_lengths_ang": {"O": [1.14], "W": [2.05]}, "height_over_the_clean_face's_outermost_heavy_atom_ang": 2.4, "binding_energy_eV": {"r²SCAN": 292.37, "HSE06": 292.76, "PBEsol": 292.34}, "in_r²SCAN": {"bader_charge_without_and_with_the_hole_e": [0.86, 0.32], "species'_gain_of_bader_electrons_with_the_hole": 0.07, "range_of_the_like_atoms'_initial-state_shifts_from_this_one_eV": [-0.03, 0.08], "correction_for_the_hole's_images_already_included_eV": 2.3}}, {"line": "O 1s", "atom": "O6", "which_is": "surface O bonded to H and Si, and to W of the species", "atoms_like_it_with_itself": 1, "bond_lengths_ang": {"H": [0.97], "Si": [1.65], "species W": [2.31]}, "height_over_the_clean_face's_outermost_heavy_atom_ang": 0.1, "binding_energy_eV": {"r²SCAN": 539.3, "HSE06": 539.27, "PBEsol": 539.23}, "shifts": [{"from": "the substrate's own line", "eV": {"r²SCAN": 1.32, "HSE06": 1.32, "PBEsol": 1.29}, "initial-state_part_in_r²SCAN_eV": 1.2, "final-state_part_in_r²SCAN_eV": 0.12}], "in_r²SCAN": {"bader_charge_without_and_with_the_hole_e": [-1.49, -0.91], "correction_for_the_hole's_images_already_included_eV": 2.12}}], "agreement_of_the_functionals": {"shifts_whose_sign_they_agree_on": 2, "shifts_whose_sign_they_disagree_on": 0, "other_shifts_within_0.1_eV_of_zero_in_one_or_more": 1, "their_mean_span": "0.06 eV, or 8% of the shifts' mean size"}, "clean_face's_top_atoms'_binding_energies_in_r²SCAN_eV": ["O bonded to H and Si, 0.3 Å deep: 538.52", "O bonded to 2 Si, 1.3 Å deep: 538.13", "O bonded to 2 Si, 1.9 Å deep: 538.04", "O bonded to 2 Si, 2.9 Å deep: 537.98"], "structure": {"about": "In Å, with z along the outward normal. The atoms with lines are numbered, and the rest of the species and the slab's nearest atoms follow.", "cell_ang": [[12.857, 0.0, 0.0], [-2.052, 12.692, 0.0], [0.0, 0.0, 23.0]], "atoms": ["W1 0.00 0.00 0.00", "O2 1.36 0.63 2.73", "O3 -2.79 0.22 1.54", "C4 0.86 0.39 1.72", "C5 0.17 -2.02 0.35", "O6 -1.09 -0.53 -1.97", "C 1.85 0.01 -0.81", "O 2.94 0.08 -1.19", "C -0.07 1.98 -0.42", "O -0.04 3.11 -0.65", "O 0.30 -3.13 0.56", "C -1.81 0.11 0.95", "H -1.92 -1.01 -1.85", "Si -0.88 0.10 -3.49", "H 0.54 4.90 -1.62", "H 4.15 1.81 -1.65", "O 0.41 1.04 -3.39", "O -2.21 0.93 -3.84", "O -0.71 -1.10 -4.55", "H 0.05 -4.06 -1.95", "O 4.45 2.35 -2.39", "O 0.77 5.45 -2.37", "O -0.83 -4.11 -2.36", "O 2.89 1.20 -4.27", "O 4.13 -2.11 -3.36", "O -4.38 -0.92 -2.37", "Si 4.39 1.62 -3.84", "O 2.47 -3.72 -1.98", "O 5.25 0.25 -3.87"]}, "run_times": ["the ground state of a slab in VASP, in PBEsol and then r²SCAN and then HSE06, with its answer to a field (123 atoms): 1,518 s on 16 vCPUs (Intel Xeon).", "a core hole of a slab in VASP, in PBEsol and then r²SCAN and then HSE06, 6 runs (123 atoms): 834 to 1,596 s each on 16 vCPUs (AMD EPYC, Intel Xeon)."]}